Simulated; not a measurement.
{"formula": "Cu2PdO4", "space_group": "C2/m", "property": "Bader charges", "method": {"name": "r²SCAN+U (U = 3 eV on Cu), with Bader's analysis of the density", "program": "our DFT code", "known_error": "In our tests on over 100 crystals, our DFT code's and VASP's mean charges of an element differed by 0.01 e in the median, and by about 0.3 e at most, in perchlorates, where our DFT code's match a calculation with all the electrons."}, "notes": ["Sites are numbered by element in the order of the structure's list, and are given only where an element's atoms differ by 0.05 e or more.", "A Bader charge is not an oxidation state: in a salt it's usually smaller, and in an alloy it also counts how the atoms share the space.", "Our own script averages the atoms' charges, and gives any maximum of the density on a bond between two like atoms of a non-metal or metalloid to those atoms.", "The remaining notes are on the crystal's structure and ground state.", "In our tests on ten oxides and oxychlorides of divalent Cu, the gap in r²SCAN with a U missed measured ones by 0.4 eV on average, and was from 1.0 too narrow to 0.4 too wide.", "r²SCAN+U can choose the wrong magnetic order, or give one to a crystal that really has none.", "Where Cu is beyond divalent, the gap and the moments can be false: r²SCAN with a U gave both to LaCuO₃, whose films are paramagnetic metals (Wang et al., arXiv:2504.07369, 2025)."], "structure": {"cell": {"a": 10.438, "b": 3.191, "c": 4.913, "beta": 112.81}, "sites": [["Cu", "4i", 0.302, 0, 0.3249], ["Pd", "2a", 0, 0, 0], ["O", "4i", 0.1392, 0, 0.4164], ["O", "4i", 0.3933, 0, 0.065]], "relaxed_in": "r²SCAN+U (U = 3 eV on Cu)", "starting_structure": "a calculated one from the Alexandria database"}, "values": {"mean_charges_e": {"Cu": 1.21, "Pd": 1.48, "O": -0.98}, "charges_of_unlike_sites_e": {"O1": -1.01, "O2": -0.94}, "mean_basin_volumes_Å3": {"Cu": 9.8, "Pd": 11.3, "O": 11.1}}, "ground_state": {"method": "r²SCAN+U", "program": "our DFT code", "energy_above_hull_meV_per_atom": 104, "magnetic_order": "antiferromagnetic"}, "run_times": {"this_property": ["Our DFT code, r²SCAN+U single point with Bader charges (14 atoms, 648 k-points, spin-polarised): 48 s on 16 vCPUs (AMD EPYC)."]}}